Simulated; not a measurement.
{"material": "amorphous SiO₂/largely crystalline HfO₂ with an oxide layer of Al, at 3.6×10¹⁴ cations/cm²", "family": "thinner and thicker dipole layers between amorphous silica and largely crystalline hafnia", "design": {"dopant": "Al", "codopant": null, "share": 50, "cations": 4}, "added_cations_1e14_per_cm2": {"Al": 3.63}, "method": "Learned potentials made this structure. NEP89 quenched the two films, and PET-MAD relaxed them, and then, with every mass set to 25 u, melted the middle of the stack at 5000 K, held it at 3200 K for 4.5 ps, cooled it to 1400 K in 9 ps and then to 100 K, and relaxed it. r²SCAN at 500 eV (PAW, Γ point, dipole correction) then relaxed it for up to 12 steps, towards 0.12 eV/Å. Atoms tagged 0 stayed where the potentials put them, and those tagged 2 moved as one body. The undoped stacks' and crystalline oxides' values were calculated beforehand in the DFT code, with the same PAW files. A threshold shift is the vacuum step of a blank, which is the same stack with a layer of HfO₂, less this stack's. The blank's layer has as many cations as this one. What HSE06 adds to the blank is taken from a blank with eight. No cell was tested for whether bonds still join the silica to the hafnia.", "check_against_measurements": "At this dose the method failed its check. With La, Al and Y, mean shifts from the blank were 0.165 V off, where predicting no shift gives 0.166, though the three came out in the measured order. From the stack with no layer, which wasn't the check's zero, they were 0.05 V off. The measured values were interpolated or scaled from other doses, and the other elements and quantities are unchecked at this one. Measured with Al alone, in other stacks: +40 mV for each 10¹⁴/cm² (Suarez-Segovia et al., IEEE Electron Device Letters), and +0.12 V for 0.56 nm of its oxide (Zheng et al., IEEE Transactions on Electron Devices, 2022).", "limits": "There is no silicon channel, gate metal or fixed charge, and the layer was put at the interface by hand. The potentials have no explicit long-range electrostatics. PET-MAD's energies favour large dipoles more than r²SCAN's do, so it probably exaggerates differences between layers. The slab's free faces can set its gap. The melt's height is fixed by an assumed volume for each oxide, which the added thickness mostly repeats.", "note": "This is one small glass. Its step scatters from glass to glass by 0.6 to 1.2 V, depending on the layer, so only the mean of many is a prediction. A state's shares are as the DFT code divides it among the atoms, and another division would give other shares.", "zero_of_the_shifts": "The blank only adds HfO₂ to HfO₂, which should shift nothing, yet its vacuum step lies 0.21 ± 0.05 V from that of the stack with no layer, for an unknown cause. So the zero of these shifts is unsure by about that much, and those from the blank were mostly more negative than the measured ones.", "threshold_shift_of_all_cells_V": {"mean": 0.254, "standard_error": 0.081, "cells": 128, "mean_from_the_stack_with_no_layer": 0.468}, "r2SCAN": {"vacuum_step_hafnia_less_silica_eV": 0.089, "slab_gap_eV": 2.323, "highest_filled_state_shares": {"O": 0.96, "Si": 0.0, "Hf": 0.02, "Al": 0.02}, "lowest_empty_state_shares": {"O": 0.47, "Si": 0.53, "Hf": 0.0, "Al": 0.0}, "threshold_shift_V": -1.465, "largest_force_left_eV_per_angstrom": 0.057, "dopants": {"Al": {"effective_coordination_number": 4.15, "oxygen_bond_angstrom": 1.795, "share_of_its_oxygens_on_Si": 0.47, "share_of_its_oxygens_on_Hf": 0.67}}, "Si_O_Si_bridges": 42, "oxygens_on_one_Si": 11, "O_O_bonds": 0}, "structure_from_the_learned_potentials": {"cell_angstrom": [10.5, 10.5, 27.0], "elements": "O O O O Si O O Si O O O Si O O Si O O Si O O O O O O O O O O Si O Si O Si O O Si O Si O O O O Si O Si O O Si O O Si Si Si O O Si O O O O O Si Si O Si Si O Si Si Si O O O O O O O O O O Hf Hf Hf Hf Hf O Hf O O Hf Hf O O O O O O O O Hf O O O Hf Hf O Hf O O Hf Hf O Hf O O Hf O O O O O O Hf O O Hf Hf Hf O O Hf Hf Hf O Hf O O O O O O O O O O O Al Al O O O O Al Al", "tags": "0100001010110000100011001011011001110111011010101010100011111110001101102121212122212111221212222211221212211112222121111221121121112222111112211111111111", "positions_angstrom": [[1.927, 1.31, 7.413], [6.918, 7.417, 11.214], [3.949, 4.829, 5.642], [0.362, 1.265, 5.292], [1.901, 1.433, 5.78], [4.692, 8.739, 5.158], [7.637, 6.552, 13.733], [2.369, 4.428, 5.772], [1.657, 2.123, 12.608], [0.579, 6.617, 7.216], [0.124, 6.643, 11.423], [7.508, 5.219, 14.622], [9.398, 4.539, 6.993], [5.057, 4.369, 7.842], [8.849, 8.543, 5.838], [2.846, 0.21, 5.266], [10.056, 9.222, 14.502], [0.757, 1.27, 8.529], [10.086, 7.746, 5.116], [2.122, 8.178, 5.637], [8.526, 9.15, 12.234], [8.571, 5.081, 11.21], [7.41, 8.107, 5.205], [7.438, 3.297, 8.218], [5.45, 2.948, 9.94], [5.612, 6.641, 6.451], [4.713, 8.065, 9.527], [2.268, 7.614, 10.382], [5.364, 5.053, 6.412], [0.397, 3.943, 11.483], [4.33, 2.976, 11.108], [6.166, 9.104, 7.276], [8.04, 3.655, 6.741], [2.829, 3.157, 10.446], [0.098, 4.99, 9.294], [9.021, 8.279, 8.997], [9.86, 1.13, 7.725], [1.048, 9.379, 13.772], [4.496, 1.464, 11.644], [0.781, 1.679, 10.021], [2.357, 2.89, 5.218], [7.939, 9.299, 9.636], [7.584, 6.156, 10.481], [6.804, 4.389, 5.931], [1.458, 2.773, 11.213], [1.598, 4.3, 7.227], [3.567, 9.687, 11.165], [5.981, 8.136, 5.968], [6.174, 9.974, 11.504], [1.528, 5.65, 5.017], [4.847, 0.116, 10.863], [9.491, 1.085, 6.138], [6.144, 3.967, 8.96], [8.904, 10.156, 5.686], [3.611, 9.394, 7.464], [0.962, 7.053, 5.698], [4.551, 4.054, 12.225], [10.482, 8.663, 9.637], [8.627, 6.772, 9.395], [0.873, 9.076, 12.169], [6.449, 5.335, 9.732], [7.38, 8.996, 11.15], [3.732, 8.082, 10.93], [8.875, 8.168, 7.412], [4.966, 9.235, 8.355], [0.256, 5.11, 7.731], [4.043, 7.404, 12.367], [10.154, 5.207, 10.854], [3.306, 9.262, 5.864], [0.812, 8.034, 10.939], [5.095, 0.118, 9.229], [8.444, 2.309, 5.918], [2.63, 6.551, 21.921], [2.648, 0.132, 18.358], [2.626, 1.302, 21.924], [4.378, 10.438, 16.367], [6.128, 8.991, 21.979], [7.85, 3.358, 16.75], [4.375, 1.341, 19.969], [2.785, 7.914, 18.016], [9.629, 5.18, 20.449], [4.378, 2.594, 21.554], [0.879, 7.843, 21.551], [9.793, 4.023, 16.363], [7.877, 7.844, 21.551], [3.401, 2.943, 14.747], [0.862, 6.701, 17.868], [9.612, 0.2, 18.375], [7.877, 1.344, 19.969], [0.878, 2.593, 21.552], [1.015, 1.51, 17.831], [2.629, 8.992, 21.983], [4.56, 4.914, 16.632], [0.88, 4.065, 20.163], [0.874, 1.342, 19.967], [2.629, 3.742, 21.981], [9.627, 6.548, 21.921], [7.876, 6.593, 19.967], [9.846, 2.609, 17.856], [2.619, 9.171, 16.471], [6.126, 6.55, 21.921], [9.628, 3.739, 21.975], [9.577, 7.944, 18.246], [2.631, 10.43, 20.454], [9.734, 9.4, 16.797], [6.128, 1.301, 21.924], [6.128, 5.18, 20.45], [5.8, 2.665, 17.66], [6.453, 9.273, 14.482], [7.873, 6.836, 17.831], [4.366, 1.319, 17.884], [7.878, 9.316, 20.163], [6.128, 10.43, 20.454], [9.629, 8.988, 21.975], [6.129, 3.742, 21.978], [7.864, 1.653, 17.841], [4.376, 6.591, 19.964], [8.134, 8.194, 16.185], [1.804, 0.226, 14.239], [0.932, 0.072, 16.534], [6.237, 5.419, 18.396], [4.378, 4.064, 20.164], [4.378, 7.842, 21.551], [7.926, 0.252, 16.41], [2.763, 2.636, 17.569], [7.879, 2.594, 21.552], [6.24, 9.489, 16.424], [8.134, 8.418, 14.046], [4.378, 9.314, 20.165], [8.934, 4.453, 14.614], [2.65, 4.262, 16.257], [4.407, 6.655, 17.741], [9.63, 10.43, 20.452], [0.882, 9.316, 20.165], [2.629, 5.179, 20.451], [7.878, 4.066, 20.162], [6.16, 0.212, 18.312], [2.156, 8.312, 14.359], [7.284, 5.707, 16.203], [4.142, 7.736, 15.819], [9.551, 5.407, 18.084], [9.629, 1.298, 21.924], [0.877, 6.591, 19.967], [2.6, 5.407, 18.237], [3.324, 5.488, 14.421], [6.067, 7.942, 17.773], [3.529, 7.212, 14.1], [6.256, 4.262, 16.945], [0.922, 5.344, 16.302], [0.822, 8.114, 16.504], [6.156, 4.316, 14.479], [0.941, 2.799, 15.664], [1.921, 1.971, 14.312], [4.464, 4.199, 13.933]]}, "structure_after_r2SCAN": {"cell_angstrom": [10.5, 10.5, 27.0], "elements": "O O O O Si O O Si O O O Si O O Si O O Si O O O O O O O O O O Si O Si O Si O O Si O Si O O O O Si O Si O O Si O O Si Si Si O O Si O O O O O Si Si O Si Si O Si Si Si O O O O O O O O O O Hf Hf Hf Hf Hf O Hf O O Hf Hf O O O O O O O O Hf O O O Hf Hf O Hf O O Hf Hf O Hf O O Hf O O O O O O Hf O O Hf Hf Hf O O Hf Hf Hf O Hf O O O O O O O O O O O Al Al O O O O Al Al", "tags": "0100001010110000100011001011011001110111011010101010100011111110001101102121212122212111221212222211221212211112222121111221121121112222111112211111111111", "positions_angstrom": [[1.927, 1.31, 7.413], [7.085, 7.31, 11.288], [3.949, 4.829, 5.642], [0.362, 1.265, 5.292], [1.901, 1.433, 5.78], [4.692, 8.739, 5.158], [8.29, 5.997, 13.597], [2.369, 4.428, 5.772], [1.807, 1.997, 12.615], [0.579, 6.617, 7.216], [0.231, 6.443, 11.4], [8.104, 4.623, 14.428], [9.398, 4.539, 6.993], [5.057, 4.369, 7.842], [8.849, 8.543, 5.838], [2.846, 0.21, 5.266], [10.586, 8.69, 14.406], [0.757, 1.27, 8.529], [10.086, 7.746, 5.116], [2.122, 8.178, 5.637], [8.815, 8.964, 12.228], [8.623, 4.916, 11.113], [7.41, 8.107, 5.205], [7.438, 3.297, 8.218], [5.438, 2.746, 9.799], [5.612, 6.641, 6.451], [4.827, 7.944, 9.408], [2.45, 7.343, 10.263], [5.364, 5.053, 6.412], [0.435, 3.755, 11.469], [4.414, 2.78, 11.049], [6.166, 9.104, 7.276], [8.04, 3.655, 6.741], [2.9, 3.07, 10.462], [0.151, 4.889, 9.281], [9.084, 8.13, 8.996], [9.86, 1.13, 7.725], [1.542, 8.969, 13.646], [4.495, 1.269, 11.62], [0.858, 1.56, 10.038], [2.357, 2.89, 5.218], [8.09, 9.186, 9.7], [7.617, 6.026, 10.471], [6.804, 4.389, 5.931], [1.55, 2.638, 11.236], [1.598, 4.3, 7.227], [3.828, 9.338, 11.293], [5.981, 8.136, 5.968], [6.396, 9.923, 11.547], [1.528, 5.65, 5.017], [4.978, -0.095, 10.953], [9.491, 1.085, 6.138], [6.118, 3.899, 8.964], [8.904, 10.156, 5.686], [3.611, 9.394, 7.464], [0.962, 7.053, 5.698], [4.854, 3.816, 12.132], [10.599, 8.372, 9.576], [8.576, 6.629, 9.295], [1.193, 8.769, 12.059], [6.399, 5.213, 9.84], [7.582, 8.894, 11.234], [3.928, 7.772, 10.848], [8.875, 8.168, 7.412], [4.966, 9.235, 8.355], [0.256, 5.11, 7.731], [4.307, 6.935, 12.174], [10.212, 5.023, 10.845], [3.306, 9.262, 5.864], [0.998, 7.763, 10.833], [5.118, 0.024, 9.312], [8.444, 2.309, 5.918], [3.248, 5.858, 21.755], [3.25, -0.551, 18.183], [3.244, 0.608, 21.758], [4.977, 9.82, 16.223], [6.746, 8.298, 21.814], [8.417, 2.663, 16.541], [4.993, 0.648, 19.804], [3.383, 7.229, 17.915], [10.246, 4.487, 20.284], [4.996, 1.901, 21.388], [1.497, 7.15, 21.386], [10.34, 3.402, 16.212], [8.495, 7.151, 21.385], [3.943, 2.428, 14.563], [1.454, 6.062, 17.718], [10.245, -0.463, 18.197], [8.495, 0.651, 19.803], [1.496, 1.9, 21.386], [1.599, 0.86, 17.664], [3.246, 8.298, 21.817], [5.183, 4.242, 16.432], [1.498, 3.372, 19.998], [1.492, 0.649, 19.802], [3.246, 3.049, 21.815], [10.245, 5.855, 21.756], [8.493, 5.9, 19.801], [10.421, 1.955, 17.687], [3.226, 8.552, 16.418], [6.744, 5.857, 21.756], [10.246, 3.046, 21.809], [10.176, 7.276, 18.072], [3.248, 9.737, 20.289], [10.339, 8.748, 16.626], [6.746, 0.608, 21.758], [6.746, 4.487, 20.285], [6.417, 2.008, 17.564], [6.945, 8.601, 14.357], [8.472, 6.177, 17.673], [4.967, 0.682, 17.736], [8.496, 8.623, 19.998], [6.746, 9.737, 20.288], [10.246, 8.295, 21.809], [6.746, 3.049, 21.812], [8.461, 0.983, 17.678], [4.994, 5.898, 19.799], [8.706, 7.564, 16.031], [2.253, -0.144, 13.936], [1.554, -0.556, 16.329], [6.846, 4.751, 18.228], [4.996, 3.371, 19.998], [4.996, 7.149, 21.386], [8.521, -0.4, 16.24], [3.368, 1.968, 17.42], [8.496, 1.901, 21.386], [6.818, 8.842, 16.303], [8.674, 7.882, 13.913], [4.996, 8.621, 19.999], [9.513, 3.825, 14.43], [3.205, 3.65, 16.155], [5.006, 5.988, 17.579], [10.248, 9.736, 20.286], [1.5, 8.623, 19.999], [3.246, 4.486, 20.286], [8.495, 3.373, 19.997], [6.77, -0.464, 18.149], [2.681, 7.92, 14.204], [7.898, 5.039, 16.036], [4.663, 7.143, 15.675], [10.123, 4.736, 17.932], [10.246, 0.604, 21.758], [1.495, 5.898, 19.801], [3.215, 4.725, 18.057], [3.798, 5.004, 14.358], [6.648, 7.265, 17.613], [3.964, 6.713, 13.956], [6.866, 3.595, 16.815], [1.478, 4.727, 16.169], [1.446, 7.479, 16.364], [6.722, 3.81, 14.176], [1.521, 2.22, 15.591], [2.42, 1.54, 14.152], [4.979, 3.761, 13.844]]}, "run_times": ["melt and quench of 2 cells with the learned potential PET-MAD, 64 runs (154 atoms): 1,910 to 7,190 s each on 4 vCPUs (AMD EPYC, Intel Xeon).", "r²SCAN relaxation, 128 runs (154 atoms): 103 to 840 s each on 16 vCPUs (AMD EPYC, Intel Xeon).", "HSE06 single point, 4 runs (154 atoms): 361 to 595 s each on 16 vCPUs (AMD EPYC)."]}